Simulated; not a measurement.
{"fragment": "Al(C2H5)2Cp", "formula": "AlC9H15", "abbreviations": {"Cp": "cyclopentadienyl, C5H5"}, "face": "RuAl(100)", "about": "Part of a network of reactions for the thermal atomic layer deposition of RuAl on itself. The slab was cut from the crystal at rev-vdW-DF2's lattice (a = 2.993 Å), and is 8.8 Å thick, with its lowest 57% of atoms held and Al outermost. In rev-vdW-DF2 it had the lowest surface energy of 8 endings of 5 low-index faces that aren't polar, each in its smallest cell, at chemical potentials midway between those of the film's equilibria with its two neighbouring solids. In rev-vdW-DF2's tests of this slab with Cl, CO and an adatom, a finer k-mesh than the energies' moved an energy of adsorption by up to 0.02 eV (0.9%), a wider cell (where the site was the same) by 0.02 eV (0.9%), and more held layers by 0.02 eV (1.2%), where the percentages are of those energies' mean size.", "method": "Plane-wave PAW DFT. rev-vdW-DF2 made the structures and vibrations, from starts that learned potentials proposed, and r²SCAN+rVV10, optB88-vdW and RPBE are single points on those structures. optB88-vdW is close kin to rev-vdW-DF2, so their agreement shows little, and RPBE has no dispersion, so it binds large fragments too weakly. A star marks what is adsorbed. Each fragment is alone in its cell on a clean face, where a film that grows is crowded and rough. Energies are electronic, with no zero-point energy unless they say so. The slab is Al72Ru54, with its lowest 72 atoms held, in a cell of 1.61 nm² by 27.5 Å, with a dipole correction. Its k-mesh is 2×2 shifted for structures and 3×3 for energies, which are extrapolated from a Gaussian smearing of 0.2 eV. Each energy had a search for lower electronic states. rev-vdW-DF2's also tested for a magnet, and the other methods have spin only where it found one. Free molecules and solids were relaxed in rev-vdW-DF2 too, in cells and meshes of their own, and each method has one cutoff for them and the slab. Atoms count as bonded within 1.22 times the sum of their covalent radii plus 0.1 Å, and hollows of different stacking aren't told apart. Wavenumbers are with the slab held still, so by the reduced mass the stretch of a bond to one of its atoms is too low, by up to about half where that atom is much the lighter.", "search": "The learned potential PET-MAD relaxed 112 starts, which were made by docking it at random sites. It then tried 96 changes to the lowest. Another learned potential relaxed 144 more starts. DFT relaxed 4 of the proposed structures.", "known_errors": ["Against 9 binding energies of H, O and small molecules on Ru, Rh and Ir, derived from measurements, the mean absolute error was 0.33 eV (29% of the mean size) in rev-vdW-DF2, 0.49 (43%) in r²SCAN+rVV10, 0.33 (29%) in optB88-vdW and 0.29 (25%) in RPBE. In rev-vdW-DF2, all of them were too strong. RPBE's error is mostly that of NH₃ and two alkanes, which it binds too weakly or not at all. In rev-vdW-DF2, 7 differences between them of over 0.2 eV (0.61 on average) were 25% off, and 100% had the right sign. So rev-vdW-DF2 missed our pass mark (0.2 eV and 25%, with differences under 50% off and 85% right in sign). Trends between faces are barely tested. No measured case had a halogen, a precursor or a large ligand, or was on Mo or a compound.", "In all 26 whole reactions that were checked against tabulated enthalpies (of metal halides, carbonyls and RuO₄), all four methods put the way from the gaseous precursor to the film too far uphill, by a mean 1.6 to 1.9 eV a molecule (47% to 57% of the mean size). Their spread doesn't show this error, and how it's shared among the steps is unknown.", "A random 75 early fragments were searched again, about three times as hard and from another seed. In rev-vdW-DF2 that found a state over 0.1 eV lower (3% of a mean formation energy) in 6 of them, by at most 0.8 eV. The larger ones among them had had about 50 to 65 starts on PET-MAD, where later ones have 112."], "first_starts_that_became_something_else_on_PET-MAD": {"Al(cyclo[CH(CH3)CHCHCHCHCH])(C2H5)* + H*": 1, "Al(cyclo[CH(CH2CH3)CHCHCHCH])(C2H5)*": 1}, "adsorption_energy_eV": {"reaction": "Al(C2H5)2Cp(g) → Al(C2H5)2(Cp)*", "rev-vdW-DF2": -1.81, "r²SCAN+rVV10": -1.77, "optB88-vdW": -1.86, "RPBE": -0.21, "range": "1.65 eV, 117% of their mean size (0.09 eV without RPBE)", "signs": "agree"}, "formation_energy_eV": {"reaction": "Al(solid) + 9 CH4(g) → Al(C2H5)2(Cp)* + 10.5 H2(g)", "rev-vdW-DF2": 6.82, "r²SCAN+rVV10": 7.9, "optB88-vdW": 6.55, "RPBE": 9.54, "range": "2.99 eV, 39% of their mean size (1.35 eV without RPBE)", "signs": "agree"}, "desorption": {"about": "Whole, by detailed balance with an ideal gas, assuming that every collision sticks with no barrier, on 15 sites a nm². It may react sooner. The adsorbate's atoms vibrate harmonically on a rigid slab, with imaginary modes and those under 50 cm⁻¹ raised to that, which understates the entropy of what is loosely bound.", "°C": [200, 300, 400], "rev-vdW-DF2_zero_point_change_on_adsorbing_eV": -0.07, "free_energy_of_adsorption_at_10_Pa_eV": {"rev-vdW-DF2": [-0.31, 0.02, 0.34], "r²SCAN+rVV10": [-0.26, 0.06, 0.38], "optB88-vdW": [-0.36, -0.03, 0.29]}, "log10_rate_constant_per_s": {"rev-vdW-DF2": [0.5, 3.9, 6.3], "r²SCAN+rVV10": [1.0, 4.3, 6.6], "optB88-vdW": [0.0, 3.5, 5.9], "range": [1.0, 0.8, 0.7]}, "unbound_at_this_structure_or_too_weakly_bound_for_a_rate_in": ["RPBE"]}, "in_rev-vdW-DF2": {"bonded": "Al to 3 Al and 1 Ru; C to 1 Al (×3)", "bonds_to_the_slab_Å": {"Al1–Al(s)": [2.5, 2.75, 2.91], "Al1–Ru(s)": [2.74], "C16–Al(s)": [2.12], "C18–Al(s)": [2.14], "C20–Al(s)": [2.11]}, "own_bonds_Å": {"Al1–C2": 2.01, "C2–C5": 1.54, "Al1–C9": 2.06, "C9–C12": 1.54, "Al1–C18": 2.34, "C16–C18": 1.58, "C18–C20": 1.58, "C20–C22": 1.48, "C16–C24": 1.48, "C22–C24": 1.37}, "bader_charge_e": -1.67, "bader_charges_e": {"Al1": 2.05, "C2": -0.64, "C5": 0.03, "C9": -0.71, "C12": 0.02, "C16": -0.52, "C18": -0.8, "C20": -0.53, "C22": -0.14, "C24": -0.14}, "work_function_eV": {"clean": 3.39, "with_it": 3.46}, "d_band_centre_of_the_bonded_atoms_when_clean_eV": -1.23, "largest_move_of_a_slab_atom_Å": 0.31, "wavenumbers_cm-1": "51 67 85 102 112 118 130 139 147 161 187 199 233 236 243 277 312 324 358 489 511 541 556 564 580 659 719 753 806 811 872 874 884 898 937 943 946 972 975 977 989 1068 1082 1105 1171 1182 1195 1200 1226 1227 1311 1353 1356 1362 1387 1437 1442 1450 1455 1476 2790 2796 2832 2899 2901 2906 2915 2937 2939 2956 2970 2986 2995 3061 3082", "poses_and_their_eV_above_it_on_the_structures_mesh": [["Al to 3 Al and 1 Ru; C to 1 Al (×3)", 0.0], ["Al to 3 Al and 1 Ru; C to 1 Al (×4)", 0.06], ["Al to 4 Al and 1 Ru; C to 1 Al (×2)", 0.33]], "structure_Å": "Al1 0.00 0.00 1.75; C2 1.51 -0.66 2.90; H3 1.34 -1.75 3.02; H4 2.51 -0.62 2.41; C5 1.65 0.01 4.28; H6 0.70 -0.03 4.84; H7 1.93 1.07 4.19; H8 2.42 -0.48 4.91; C9 -1.79 -0.45 2.66; H10 -1.87 0.39 3.38; H11 -2.78 -0.39 2.16; C12 -1.72 -1.79 3.40; H13 -2.64 -2.01 3.97; H14 -1.58 -2.63 2.70; H15 -0.88 -1.82 4.11; C16 1.31 3.27 2.08; H17 2.15 2.91 2.69; C18 0.06 2.31 2.11; H19 0.06 1.82 3.10; C20 -1.18 3.29 2.09; H21 -2.03 2.93 2.70; C22 -0.61 4.58 2.52; H23 -1.23 5.44 2.80; C24 0.76 4.57 2.52; H25 1.38 5.43 2.80; Ru(s) 0.08 -0.50 -0.94; Al(s) 0.08 1.81 0.02; Al(s) 2.29 -0.52 0.03; Al(s) -2.13 -0.51 0.10; Al(s) 2.12 3.64 0.16; Al(s) -1.97 3.64 0.16"}, "notes_on_the_results": {"doubts": ["It has a ring that lies on the slab, and holds its Al by only one carbon, so it's well on the way to splitting."]}, "run_times": ["a search for a fragment's poses with the learned potential PET-MAD (151 atoms): 2,889 s on 16 vCPUs (AMD EPYC).", "relaxations with a learned potential, and not DFT (151 atoms): 25 s on one shared H100.", "rev-vdW-DF2 relaxation of a slab, 5 runs (126 to 151 atoms): 84 to 609 s each on 16 vCPUs (AMD EPYC).", "rev-vdW-DF2 single point on a slab, with a search for lower electronic states, 3 runs (126 to 151 atoms): 52 to 459 s each on 16 vCPUs (AMD EPYC).", "r²SCAN+rVV10 single point on a slab, with a search for lower electronic states, 2 runs (126 to 151 atoms): 324 to 325 s each on 16 vCPUs (AMD EPYC).", "optB88-vdW single point on a slab, with a search for lower electronic states, 2 runs (126 to 151 atoms): 91 to 148 s each on 16 vCPUs (AMD EPYC).", "RPBE single point on a slab, with a search for lower electronic states, 2 runs (126 to 151 atoms): 63 to 88 s each on 16 vCPUs (AMD EPYC).", "rev-vdW-DF2 force constants of an adsorbate by finite differences in the DFT code, 5 runs (151 atoms): 1,090 to 1,531 s each on 16 vCPUs (AMD EPYC)."]}